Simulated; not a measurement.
{"formula": "Hf7TiO16", "space_group": "P1", "property": "surface energy and band edges", "of": {"face": "(1 0 0)", "terminations": ["O, with O at 0.21 Å and 2 O at 0.41 Å beneath it as cut", "2 O, with O at 0.37 Å and HfTi at 0.80 Å beneath it as cut"]}, "method": {"name": "r²SCAN on a slab", "program": "dft"}, "notes": ["The cut breaks 13.3 Hf–O (2.03 to 2.26 Å) and 2.2 Ti–O (2.03 Å) bonds per nm², for the two new faces together.", "The slab's two sides differ, so its energy and stress are their means, and any pair of numbers is in the order of the terminations.", "The slab is bare and stoichiometric. A learned potential (PET-OMat) chose its cut.", "The values leave out spin–orbit coupling.", "The remaining notes are on the crystal's structure and ground state.", "In a wide-gap oxide of Ti, V, Nb, Ta, Mo or W, the gap in r²SCAN is typically 0 to 15% below the measured edge of absorption, by our tests."], "caution": "Some of these results are doubtful; see the notes after them.", "structure": {"cell": {"a": 7.06, "b": 7.124, "c": 7.235, "alpha": 118.87, "beta": 119.17, "gamma": 90.49}, "sites": [["Hf", "1a", 0, 0, 0], ["Hf", "1a", 0.0075, 0.5163, 0.0634], ["Hf", "1a", 0.0269, 0.5351, 0.5632], ["Hf", "1a", 0.4781, 0.4805, 0.4979], ["Hf", "1a", 0.4913, 0.5043, 0.9958], ["Hf", "1a", 0.5164, 0.0303, 0.5565], ["Hf", "1a", 0.9709, 0.9864, 0.4948], ["Ti", "1a", 0.5167, 0.0335, 0.071], ["O", "1a", 0.0901, 0.3517, 0.2545], ["O", "1a", 0.1578, 0.5201, 0.8902], ["O", "1a", 0.1704, 0.915, 0.8098], ["O", "1a", 0.2937, 0.1664, 0.6597], ["O", "1a", 0.3516, 0.706, 0.3921], ["O", "1a", 0.3646, 0.1249, 0.3001], ["O", "1a", 0.3793, 0.6273, 0.7487], ["O", "1a", 0.4819, 0.3355, 0.1593], ["O", "1a", 0.5891, 0.8594, 0.2433], ["O", "1a", 0.6491, 0.0246, 0.9026], ["O", "1a", 0.6568, 0.4096, 0.7998], ["O", "1a", 0.8001, 0.6686, 0.6678], ["O", "1a", 0.8363, 0.2129, 0.3938], ["O", "1a", 0.8638, 0.6293, 0.3029], ["O", "1a", 0.8755, 0.1294, 0.7555], ["O", "1a", 0.9851, 0.8443, 0.1669]], "relaxed_in": "r²SCAN", "starting_structure": "an ordered model of a disordered alloy, made by putting other elements into a structure from the Materials Project or the Crystallography Open Database and relaxing it with the learned potential PET-OMat", "slab": {"atoms": 72, "thickness_A": 17.5, "surface_cell": {"a": 7.12, "b": 7.23, "gamma": 118.9}}}, "values": {"mean_surface_energy_J_per_m2": null, "ionisation_energy_eV": null, "electron_affinity_eV": null}, "ground_state": {"method": "r²SCAN", "program": "dft", "energy_above_hull_meV_per_atom": 38, "magnetic_order": "none"}, "notes_on_the_results": {"notes": ["As cut, the slab has an electric field inside, from a polar cut or from charge that passes between its sides, and it wasn't relaxed. Another termination of this face needn't have one. Such a field tilts a slab's levels, and makes its energy depend on its thickness. So its figures are unreliable, and none is given as a value."], "on_the_method": {"known_error": "None applies, since it gives no value."}}, "run_times": {"this_property": ["The learned potential PET-OMat, first guess at the structure, which DFT may not use (24 atoms): 14 s on 4 vCPUs (AMD EPYC).", "The learned potential PET-OMat, screening and relaxations of candidate slabs, 5 runs (at most 128 atoms): from 2.8 min to 6.6 min (both of those: 1 face) on 16 vCPUs, summing to 25 min.", "r²SCAN single point, 33 runs: from 23 s (96 atoms, 2 k-points, cell with vacuum) to 21 min (144 atoms, 40 k-points, cell with vacuum) on 16 vCPUs, summing to 2.6 h.", "r²SCAN single point, 7 runs: from 28 s (24 atoms, 45 k-points) to 4.4 min (96 atoms, 6 k-points, cell with vacuum) on 4 vCPUs, summing to 8.7 min.", "r²SCAN relaxation in a fixed cell (96 atoms, 6 k-points, cell with vacuum, 7 steps): 7 s on one H100 GPU.", "r²SCAN relaxation in a fixed cell (144 atoms, 6 k-points, cell with vacuum, 8 steps): 6.7 min on 16 vCPUs (Intel Xeon).", "r²SCAN single point with band energies (144 atoms, 6 k-points, bands at 17 k-points, cell with vacuum): 5.6 min on 16 vCPUs (AMD EPYC).", "r²SCAN single point with band energies (24 atoms, 3×3×3 k-mesh, bands at 1 k-point): 28 s on 4 vCPUs (AMD EPYC).", "HSE06 single point with band energies (24 atoms, 3×3×3 k-mesh, bands at 2 k-points): 59 s on 16 vCPUs (AMD EPYC).", "HSE06 single point (96 atoms, 2 k-points, cell with vacuum): 62 min on 16 vCPUs (AMD EPYC).", "Together these used 68 vCPU-hours and 7 s of an H100.", "These runs were for 12 cuts of its faces together."]}}